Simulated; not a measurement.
{"formula": "Fe2IrGa", "space_group": "F-43m", "property": "phonon-limited electrical resistivity", "method": {"name": "Harmonic phonons and their coupling to each spin's electrons by linear response in PBEsol, without spin–orbit coupling, and then the Boltzmann equation with the spins held in the ground state's order, whose result our own script scales to the converged plasma energies", "program": "dft", "known_error": "It leaves out magnons and disorder of the spins, and in our tests it gave 0.24 to 0.79 times the measured resistivities of seven magnets that are ordered at 300 K, and Fe's current a polarisation of 21%, against 77% measured in a film (arXiv:2412.20531)."}, "notes": ["The mesh of phonons stands for a supercell 12 Å wide.", "The current is shared between the spins by Ziman's formula, as if only phonons scattered, and no collision flipped a spin.", "Magnons and disorder of the spins are left out. They add to the resistivity and mix the two spins' currents, the more so the nearer the ordering temperature is, which isn't calculated here. Spin–orbit coupling, which mixes the spins, is left out too, and may matter with Ir.", "A magnet's phonons are interpolated plainly, with no correction from the mesh for the Fermi surface, which can put λ a fifth or more off.", "These numbers are for spins that are held in order, which can itself make directions differ. If the real crystal orders only below 300 K, or not at all, then at 300 K its current isn't polarised, and any disordered moments may scatter more than the phonons do.", "It's in PBEsol since we don't run r²SCAN's linear response on magnets.", "The remaining notes are on the crystal's structure and ground state.", "r²SCAN puts the magnetic metals Cr, Fe and Co too low in energy beside many of their compounds, so one that has been made can seem unstable, most of all where that element is among its competing phases.", "r²SCAN can give a metal moments that are too large, or that the real one lacks, and can choose the wrong order."], "caution": "Some of these results are doubtful; see the notes after them.", "structure": {"cell": {"a": 5.919}, "sites": [["Fe", "4a", 0, 0, 0], ["Fe", "4c", 0.25, 0.25, 0.25], ["Ir", "4b", 0.5, 0.5, 0.5], ["Ga", "4d", 0.75, 0.75, 0.75]], "relaxed_in": "r²SCAN", "starting_structure": "a calculated one from the Open Quantum Materials Database"}, "values": {"resistivity_300K_microohm_cm": 9.2, "current_weighted_mean_free_path_300K_nm": 22, "currents_spin_polarisation_towards_the_majority_percent": 68, "carriers_by_spin": {"majority": {"plasma_energy_eV": 3.7, "states_at_fermi_level_per_eV_per_atom": 0.15, "electron_phonon_coupling_lambda": 0.13, "transport_electron_phonon_coupling": 0.13}, "minority": {"plasma_energy_eV": 2.5, "states_at_fermi_level_per_eV_per_atom": 0.41, "electron_phonon_coupling_lambda": 0.33, "transport_electron_phonon_coupling": 0.33}}}, "ground_state": {"method": "r²SCAN", "program": "dft", "energy_above_hull_meV_per_atom": 22, "magnetic_order": "ferromagnetic"}, "notes_on_the_results": {"notes": ["The values aren't for the structure given, but for the one to which it relaxes again in PBEsol, where its volume is 3.3% smaller. The moments within its atoms' spheres are 16% below the ground state's, and its net moment is 5.06 μB per formula unit, against the ground state's 5.78.", "Any mean free path isn't scaled to the converged plasma energies, and its convergence wasn't checked. With an eighth of the points on the mesh for the Fermi surface, the resistivity differs by 6%. For a spin that carries much of the current, the density of states on the mesh for the Fermi surface is 4% above the converged one, so λ is probably about as much too high. The phonons' own mesh wasn't refined. The phonons were calculated directly at none of the wavevectors that would double the primitive cell, so an instability there could be missed."]}, "run_times": {"this_property": ["PBEsol single point (4 atoms, 6×6×6 k-mesh, spin-polarised): 2 s on 4 vCPUs (Intel Xeon 6975P-C).", "PBEsol relaxation, 2 runs (4 atoms, spin-polarised, 5 steps): 9 s (9×9×9 k-mesh) and 14 s (16×16×16 k-mesh) on 4 vCPUs.", "PBEsol DFPT electron–phonon coupling with its ground state and Boltzmann resistivity (4 atoms, 9×9×9 k-mesh, 3×3×3 q-mesh, 24×24×24 fine k- and q-mesh, spin-polarised): 8.6 min on 16 vCPUs (AMD EPYC).", "Together these used 2.3 vCPU-hours."]}}